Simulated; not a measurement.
{"formula": "Ba12FeSi3S20", "space_group": "Pm", "property": "orbital make-up of the electronic states", "method": {"name": "r²SCAN+rVV10, with Löwdin's projections of the states", "program": "our DFT code", "known_error": "In our tests on 61 crystals, our DFT code and VASP agreed within 0.05 eV on a centre and 1 point on a share nine times in ten, but another choice of orbitals often changes a share by 10 to 60% of itself, and typically moves a centre by 0.1 eV, or by 0.3 for an early metal's d and 0.7 for a metal's p."}, "notes": ["Our DFT code projects the states on free atoms' orbitals, made orthogonal by Löwdin's method, and our own script averages over energy, so counts and shares are approximate.", "A shell's centre is the mean energy of the middle 80% of its filled states, over all its element's atoms, and its marks are the means around their 10% and 90% points. Its count includes its share of the bonds, so a formally empty shell has one too.", "Energies are from the valence-band top, and states are counted down to −12 eV, or −17 for Ba 5p, Si 3p and S 3p. A shell may have gaps between its marks, so its centre is a mean and needn't be a level. Weight in a distant band can pull a mark far out, and the centre too.", "The shares of the highest filled and the lowest empty state are means over any states that are degenerate with them. Those within 0.3 eV can differ, since a flatter band nearby can outweigh that state.", "The rest of the states lies in shells that aren't named, such as most elements' outer s, or in no orbital, as between the atoms. Most metals' empty p shells aren't projected on, so their neighbours' counts and shares take in part of that weight.", "The empty d shell of Ba is projected on for the shares, and not for the counts.", "The d shell of Ba is wide enough to take in part of the neighbours' states, so its weight in the filled states can be too high.", "These states are calculated without spin–orbit coupling, which would split Ba 5p.", "The remaining notes are on the crystal's structure and ground state.", "Without a U, the gap in r²SCAN+rVV10 of a compound with moments on an open d shell can be several times too narrow.", "r²SCAN+rVV10 can choose the wrong magnetic order, or give one to a crystal that really has none."], "structure": {"cell": {"a": 8.536, "b": 9.531, "c": 11.88, "beta": 91.11}, "sites": [["Ba", "1a", 0, 0, 0], ["Ba", "1a", 0.2923, 0, 0.4903], ["Ba", "1b", 0.4936, 0.5, 0.4511], ["Ba", "1b", 0.7765, 0.5, 0.9513], ["Ba", "2c", 0.3134, 0.273, 0.792], ["Ba", "2c", 0.4733, 0.2294, 0.1582], ["Ba", "2c", 0.8011, 0.2374, 0.6514], ["Ba", "2c", 0.9656, 0.2696, 0.2947], ["Fe", "1a", 0.7049, 0, 0.3831], ["Si", "1a", 0.5808, 0, 0.8753], ["Si", "1b", 0.0811, 0.5, 0.5718], ["Si", "1b", 0.1962, 0.5, 0.0706], ["S", "1a", 0.0641, 0, 0.7252], ["S", "1a", 0.2095, 0, 0.2382], ["S", "1a", 0.3691, 0, 0.9643], ["S", "1a", 0.5362, 0, 0.6989], ["S", "1a", 0.7581, 0, 0.2007], ["S", "1a", 0.9223, 0, 0.4865], ["S", "1b", 0.0383, 0.5, 0.748], ["S", "1b", 0.2398, 0.5, 0.2472], ["S", "1b", 0.406, 0.5, 0.9804], ["S", "1b", 0.5672, 0.5, 0.71], ["S", "1b", 0.7101, 0.5, 0.2058], ["S", "1b", 0.8693, 0.5, 0.4785], ["S", "2c", 0.0756, 0.3143, 0.0275], ["S", "2c", 0.2007, 0.3142, 0.5308], ["S", "2c", 0.5799, 0.1952, 0.4217], ["S", "2c", 0.7019, 0.1852, 0.918]], "relaxed_in": "r²SCAN+rVV10", "starting_structure": "a calculated one from the Materials Project"}, "values": {"filled_shells": {"Ba 5p": {"electrons_per_atom": 6.0, "centre_eV": -12.2, "lower_mark_eV": -13.0, "upper_mark_eV": -11.3}, "Fe 3d": {"electrons_per_atom": 6.3, "centre_eV": -3.7, "lower_mark_eV": -4.6, "upper_mark_eV": -1.0}, "Si 3p": {"electrons_per_atom": 2.3, "centre_eV": null, "lower_mark_eV": null, "upper_mark_eV": -3.9}, "S 3p": {"electrons_per_atom": 5.1, "centre_eV": -2.0, "lower_mark_eV": -4.6, "upper_mark_eV": -0.6}}, "shares_within_0.3_eV_of_the_valence_band_top_percent": {"S 3p": 83, "Ba 5d": 7, "Fe 3d": 5, "the rest": 4}, "shares_within_0.3_eV_of_the_conduction_band_bottom_percent": {"S 3p": 82, "Fe 3d": 7, "Ba 5d": 6, "the rest": 5}, "shares_of_the_highest_filled_state_percent": {"S 3p": 79, "Fe 3d": 12, "Ba 5d": 5, "the rest": 3}, "shares_of_the_lowest_empty_state_percent": {"S 3p": 79, "Fe 3d": 7, "Ba 5d": 7, "the rest": 6}}, "ground_state": {"method": "r²SCAN+rVV10", "program": "our DFT code", "energy_above_hull_meV_per_atom": 4, "magnetic_order": "antiferromagnetic"}, "notes_on_the_results": {"notes": ["Part of Si 3p lies far down, among the s bands, which pull its lower mark down to −13.2 eV, and can pull its centre too, which comes out at −7.32 eV, so neither is given as a value.", "The highest energy at which Ba 5p holds most of the states is −11.36 eV, with no empty range between that and the next filled states."]}, "run_times": {"this_property": ["Our DFT code, r²SCAN+rVV10 single point with density of states, 2 runs (72 atoms, 36 k-points, 105-point k-mesh for the density of states, spin-polarised): 30 min each on 16 vCPUs (AMD EPYC).", "Of these, the runs added for the analysis of the shells (methods run: r²SCAN+rVV10) used 7.9 vCPU-hours.", "Of these, the runs added for the analysis of the band edges (methods run: r²SCAN+rVV10) used 8.1 vCPU-hours.", "A calculation may also rest on runs that weren't added for it."]}}